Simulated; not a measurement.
{"formula": "Y2Ir4CuGa3", "space_group": "P-4m2", "property": "electric field gradients and quadrupole couplings", "method": {"name": "r²SCAN", "program": "dft", "known_error": "These runs use's own PAW data, which differ from the ground state's."}, "notes": ["The gradients are for atoms at rest. Vzz is the tensor's principal value of largest size. A coupling is the size of eQVzz/h, for the isotope's tabulated quadrupole moment Q (Stone, IAEA, INDC(NDS)-0833, 2021). A site's number counts its element's sites in the structure's order.", "Spin–orbit coupling is left out, which can move the gradients at and beside Ir. In our tests it moved some heavy elements' by next to nothing, and Bi's in Bi₂Se₃ by over half."], "caution": "Some of these results are doubtful; see the notes after them.", "values": {"sites": {"Y": {"Vzz_1e21_V_per_m2": 2.58, "asymmetry": 0.04}, "Ir1": {"Vzz_1e21_V_per_m2": 24.8, "asymmetry": 0.0, "Vzz_axis": "along c", "isotope": "191Ir", "quadrupole_coupling_size_MHz": 489, "highest_NQR_line_MHz": 245}, "Ir2": {"Vzz_1e21_V_per_m2": 25.5, "asymmetry": 0.0, "Vzz_axis": "along c", "isotope": "191Ir", "quadrupole_coupling_size_MHz": 503, "highest_NQR_line_MHz": 252}, "Ir3": {"Vzz_1e21_V_per_m2": -14.9, "asymmetry": 0.38, "Vzz_axis": "along c (towards a neighbouring Ga)", "isotope": "191Ir", "quadrupole_coupling_size_MHz": 294, "highest_NQR_line_MHz": 151}, "Cu": {"Vzz_1e21_V_per_m2": -1.97, "asymmetry": 0.0, "isotope": "63Cu", "quadrupole_coupling_size_MHz": 10.5, "highest_NQR_line_MHz": 5.23}, "Ga1": {"Vzz_1e21_V_per_m2": -1.77, "asymmetry": 0.0, "isotope": "69Ga", "quadrupole_coupling_size_MHz": 7.33, "highest_NQR_line_MHz": 3.67}, "Ga2": {"Vzz_1e21_V_per_m2": -5.02, "asymmetry": 0.03, "isotope": "69Ga", "quadrupole_coupling_size_MHz": 20.8, "highest_NQR_line_MHz": 10.4}}}, "structure": {"cell": {"a": 4.085, "c": 10.51}, "sites": [["Y", "2g", 0, 0.5, 0.2493], ["Ir", "1a", 0, 0, 0], ["Ir", "1b", 0.5, 0.5, 0], ["Ir", "2g", 0, 0.5, 0.6378], ["Cu", "1c", 0.5, 0.5, 0.5], ["Ga", "1d", 0, 0, 0.5], ["Ga", "2g", 0, 0.5, 0.8682]], "relaxed_in": "r²SCAN", "starting_structure": "a calculated one from the Alexandria database"}, "ground_state": {"method": "r²SCAN", "program": "dft", "energy_above_hull_meV_per_atom": 62, "magnetic_order": "none"}, "notes_on_the_results": {"notes": ["By Löwdin's projections in the DFT code, Ir1's d orbitals hold 8.11 electrons, and dxy + dx²−y² − (dxz + dyz)/2 − dz² is −0.08, with z along the axis of Vzz; Ir2's d orbitals hold 8.12 electrons, and dxy + dx²−y² − (dxz + dyz)/2 − dz² is −0.11, with z along the axis of Vzz; Ir3's d orbitals hold 8.26 electrons, and dxy + dx²−y² − (dxz + dyz)/2 − dz² is +0.05, with z along the axis of Vzz. These counts move charge from anions to cations, so they compare only between sites with like neighbours, and to about 0.03 electron. A positive imbalance makes Vzz more positive, but uneven p orbitals, which aren't counted, often outweigh it.", "The gradient at Ir1, Ir2 and Ir3 is less sure than the known error says.", "At Y, Cu, Ga1 and Ga2, a coarser mesh of k-points may change the gradient by up to a quarter, or by 0.04 × 10²¹ V/m² where it is small."]}, "run_times": {"this_property": ["r²SCAN single point with electric field gradients (10 atoms, 2,250 k-points): 3.3 min on 4 vCPUs (Intel Xeon).", "r²SCAN single point with electric field gradients on a coarser k-mesh as a check (10 atoms, 1,024 k-points): 59 s on 4 vCPUs (Intel Xeon).", "r²SCAN single point (10 atoms, 486 k-points): 51 s on 4 vCPUs (AMD EPYC).", "Together these used 21 vCPU-minutes."]}}